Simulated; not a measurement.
{"formula": "ErMoO4Cl", "space_group": "C2/m", "property": "phonon spectrum", "method": {"name": "harmonic phonons by finite displacements in r²SCAN", "program": "Our DFT code for the forces and phonopy 4.13 for the interpolation, with our own scripts for the force constants and sums", "known_error": "In our tests of r²SCAN on insulators without moments, the highest optical frequency at Γ, without any longitudinal shift, was typically 1.3% from the measured one (91 crystals) and the entropy at 298 K 1.2% (62), with nine in ten within about 6 and 4%, but one soft polar mode was 30% too low."}, "notes": ["The force constants are from frozen waves at 6 distinct wavevectors, on a superlattice that is at least 12 Å across.", "The LO–TO splitting is from Born charges and ε∞ found by perturbation theory in our DFT code with r²SCAN.", "The optical frequencies at Γ are without the shift of the longitudinal modes.", "The sums over the modes are given whether or not the crystal survives to each temperature, and leave out anharmonicity and thermal expansion.", "The sums also lack the part of the 4f electrons that are held in the core.", "An instability between the calculated wavevectors could be missed, as could a weak one to a uniform strain.", "The Debye temperature is that of a Debye spectrum with the same mean frequency, and can lie far from the usual one, which rests on the sound waves.", "Wavevectors q are in the reciprocal axes of the conventional cell.", "Our tests of these vibrations against measurement had no crystal with a partly filled 4f shell in the core.", "The remaining notes are on the crystal's structure and ground state.", "Er is calculated as trivalent, with its 4f electrons held in the core, so their moment and levels are left out. Its PAW file is pslibrary's, regenerated with an added f projector that was set by agreement with VASP.", "The gap in r²SCAN is usually too narrow, but the 4f levels that are left out, above all Pr's and Tb's, can really lie inside a wide gap, and make the real one narrower still."], "caution": "Some of these results are doubtful; see the notes after them.", "structure": {"cell": {"a": 10.157, "b": 7.162, "c": 6.785, "beta": 107.41}, "sites": [["Er", "4i", 0.2229, 0, 0.1105], ["Mo", "4i", 0.3626, 0, 0.7314], ["O", "4i", 0.2954, 0, 0.4636], ["O", "4i", 0.4569, 0, 0.1989], ["O", "8j", 0.2006, 0.309, 0.1534], ["Cl", "4i", 0.0093, 0, 0.7645]], "relaxed_in": "r²SCAN", "starting_structure": "a calculated one from the Materials Project"}, "values": {"has_imaginary_modes": false, "highest_frequency_cm-1": 1006, "optical_frequencies_at_gamma_cm-1": [55, 75, 90, 92, 106, 110, 120, 131, 133, 152, 157, 167, 178, 185, 190, 219, 224, 226, 234, 237, 242, 267, 286, 296, 310, 331, 340, 343, 365, 402, 403, 773, 825, 828, 841, 872, 914, 964, 972], "highest_longitudinal_frequency_at_gamma_cm-1": 1005, "frequencies_at_zone_boundary_cm-1": {"q = (1, 0, 0)": [35, 48, 58, 61, 81, 83, 103, 106, 118, 126, 145, 148, 151, 161, 161, 170, 180, 209, 221, 226, 229, 243, 249, 249, 271, 281, 287, 310, 318, 338, 343, 365, 392, 431, 773, 825, 862, 864, 885, 942, 966, 968], "q = (0, 0, 1/2)": [37, 52, 56, 70, 83, 86, 95, 103, 111, 122, 140, 153, 158, 164, 168, 174, 183, 186, 191, 221, 232, 235, 245, 245, 282, 283, 312, 321, 321, 341, 353, 359, 405, 412, 774, 824, 833, 843, 866, 954, 976, 1003], "q = (1, 0, 1/2)": [48, 48, 74, 79, 93, 97, 99, 110, 124, 124, 138, 140, 156, 170, 172, 188, 193, 198, 200, 220, 221, 227, 232, 249, 280, 299, 302, 312, 319, 320, 364, 371, 392, 415, 774, 816, 824, 855, 920, 931, 968, 984], "q = (1/2, 1/2, 0)": [50, 52, 73, 79, 87, 100, 105, 113, 120, 125, 138, 144, 154, 157, 173, 175, 181, 187, 205, 216, 229, 247, 248, 253, 289, 291, 295, 299, 322, 326, 350, 364, 394, 412, 809, 835, 849, 858, 868, 951, 969, 969], "q = (1/2, 1/2, 1/2)": [62, 77, 83, 84, 97, 97, 102, 103, 129, 129, 130, 147, 161, 167, 168, 186, 188, 190, 199, 204, 217, 229, 247, 248, 290, 293, 304, 310, 326, 336, 356, 365, 391, 406, 799, 802, 838, 855, 907, 932, 969, 986]}, "dispersion_cm-1": {"(ζ, 0, 0)": {"ζ = 0": [0, 0, 0, 55, 75, 90, 92, 106, 110, 120, 131, 133, 152, 167, 178, 185, 190, 196, 219, 226, 234, 237, 242, 251, 267, 293, 296, 310, 331, 340, 349, 365, 402, 403, 773, 825, 841, 859, 872, 957, 972, 985], "ζ = 1/2*": [15, 43, 60, 75, 79, 84, 94, 106, 109, 123, 137, 145, 148, 154, 170, 181, 188, 196, 204, 223, 235, 241, 243, 261, 269, 288, 292, 316, 323, 342, 343, 365, 393, 420, 773, 825, 850, 866, 874, 957, 966, 975], "ζ = 1": [35, 48, 58, 61, 81, 83, 103, 106, 118, 126, 145, 148, 151, 161, 161, 170, 180, 209, 221, 226, 229, 243, 249, 249, 271, 281, 287, 310, 318, 338, 343, 365, 392, 431, 773, 825, 862, 864, 885, 942, 966, 968]}, "(0, ζ, 0)": {"ζ = 0": [0, 0, 0, 55, 79, 90, 92, 106, 110, 120, 131, 135, 157, 167, 178, 180, 185, 190, 219, 224, 226, 234, 242, 251, 270, 286, 296, 310, 332, 340, 343, 365, 402, 403, 825, 828, 841, 872, 893, 914, 964, 972], "ζ = 1/2*": [37, 43, 68, 79, 89, 99, 108, 110, 119, 124, 139, 140, 157, 163, 171, 171, 180, 198, 212, 213, 237, 239, 241, 254, 283, 289, 293, 304, 323, 333, 343, 365, 396, 413, 806, 835, 848, 866, 893, 930, 963, 970], "ζ = 1": [35, 48, 58, 61, 81, 83, 103, 106, 118, 126, 145, 148, 151, 161, 161, 170, 180, 209, 221, 226, 229, 243, 249, 249, 271, 281, 287, 310, 318, 338, 343, 365, 392, 431, 773, 825, 862, 864, 885, 942, 966, 968]}, "(0, 0, ζ)": {"ζ = 0": [0, 0, 0, 55, 75, 90, 92, 106, 110, 120, 133, 139, 152, 157, 167, 185, 190, 204, 219, 226, 234, 237, 242, 246, 267, 296, 296, 310, 331, 340, 345, 365, 403, 415, 773, 825, 834, 841, 872, 959, 972, 1004], "ζ = 1/4*": [23, 35, 54, 64, 73, 88, 94, 97, 109, 116, 139, 154, 156, 159, 167, 174, 188, 199, 208, 220, 230, 240, 240, 249, 270, 296, 300, 323, 326, 341, 342, 364, 403, 414, 773, 825, 833, 842, 869, 957, 974, 1003], "ζ = 1/2": [37, 52, 56, 70, 83, 86, 95, 103, 111, 122, 140, 153, 158, 164, 168, 174, 183, 186, 191, 221, 232, 235, 245, 245, 282, 283, 312, 321, 321, 341, 353, 359, 405, 412, 774, 824, 833, 843, 866, 954, 976, 1003]}}, "density_of_states": {"bin_width_cm-1": 100, "percent_of_modes": [15, 28, 20, 15, 3, 0, 0, 2, 9, 8, 0]}, "mean_frequency_cm-1": 334, "mean_frequency_by_element_cm-1": {"Er": 124, "Mo": 306, "O": 435, "Cl": 169}, "debye_temperature_of_the_mean_frequency_K": 641, "widest_gap_cm-1": 341, "branch_groups": [{"branches": 32, "range_cm-1": [0, 372], "kinetic_energy_percent": {"O": 48, "Cl": 19, "Er": 19, "Mo": 14}}, {"branches": 2, "range_cm-1": [391, 431], "kinetic_energy_percent": {"O": 84, "Mo": 13}}, {"branches": 8, "range_cm-1": [772, 1006], "kinetic_energy_percent": {"O": 86, "Mo": 14}}], "zero_point_energy_meV_per_atom": 62.1, "vibrational_free_energy_meV_per_atom": {"50 K": 62, "100 K": 59, "200 K": 46, "298 K": 24, "600 K": -80, "1000 K": -272}, "vibrational_entropy_J_per_K_mol_atoms": {"50 K": 2.5, "100 K": 7.9, "200 K": 17.6, "298 K": 24.9, "600 K": 39.9, "1000 K": 52.0}, "isochoric_heat_capacity_J_per_K_mol_atoms": {"50 K": 4.8, "100 K": 10.9, "200 K": 16.9, "298 K": 19.6, "600 K": 23.0, "1000 K": 24.2}, "isochoric_specific_heat_at_298_K_J_per_g_K": 0.378, "mean_on_site_force_constant_N_per_m": {"Er": 189, "Mo": 972, "O": 265, "Cl": 72}, "rms_displacement_along_one_axis_at_298_K_Å": null, "rms_displacement_along_one_axis_at_0_K_Å": null, "rms_displacement_by_axis_at_298_K_Å": null}, "ground_state": {"method": "r²SCAN", "program": "our DFT code", "energy_above_hull_meV_per_atom": 0, "magnetic_order_without_4f_moments": "none"}, "notes_on_the_results": {"notes": ["No mode is imaginary at the wavevectors that were calculated. Between them the interpolation dips to 6i cm⁻¹ in a few modes, which is probably its own error.", "The zone's boundary is listed only where a wave doubles the cell. The softest mode there has 43% of its kinetic energy on Er, 34% on Mo and 23% on O, and moves the atoms mostly along b. O moves furthest.", "The displacements are unsettled and may be far off, and the sums at 50 to 200 K are less sure than the rest, since they rest on the longest waves, which the interpolation makes too soft.", "The dispersion's lines are in the reciprocal axes of the conventional cell, and run from Γ up to the wave that doubles the primitive cell. A point with * is interpolated, which is least sure for the lowest branches, and can make a real mode imaginary. At ζ = 0 the longitudinal modes have their shift for that direction. Here the interpolation may well make the lowest modes too soft."]}, "run_times": {"this_property": ["Our DFT code, r²SCAN single point (14 atoms, 96 k-points): 18 s on 4 vCPUs (AMD EPYC).", "Our DFT code, r²SCAN single point, 107 runs: from 9 s (14 atoms, 96 k-points) to 32 s (28 atoms, 48 k-points) on 16 vCPUs (AMD EPYC), summing to 39 min.", "Our DFT code, r²SCAN DFPT permittivity and Born charges with their ground state (14 atoms, 48 k-points): 57 s on 16 vCPUs (AMD EPYC).", "phonopy, phonon spectrum and thermal properties from given force constants (14 atoms): 4 s on 4 vCPUs (AMD EPYC).", "phonopy, phonon density of states from given force constants (14 atoms): 3 s on 4 vCPUs (AMD EPYC).", "phonopy, phonon dispersion from given force constants (14 atoms): 2 s on 4 vCPUs (AMD EPYC).", "Together these used 11 vCPU-hours."]}}